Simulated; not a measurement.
{"formula": "Ca5LaIn3", "space_group": "P6_3/mcm", "property": "electric field gradients and quadrupole couplings", "method": {"name": "r²SCAN", "program": "dft", "known_error": "In our tests on 74 crystals, none a known magnet or with a U, 83 quadrupole couplings lay typically 10% from the measured ones, but small ones can be far off, and in four salts with nearly degenerate d orbitals Fe's Mössbauer splittings were mostly 1.6 to 3 times too large."}, "notes": ["The gradients are for atoms at rest. Vzz is the tensor's principal value of largest size. A coupling is the size of eQVzz/h, for the isotope's tabulated quadrupole moment Q (Stone, IAEA, INDC(NDS)-0833, 2021). A site's number counts its element's sites in the structure's order.", "Spin–orbit coupling is left out, which can move the gradients at and beside In. In our tests it moved some heavy elements' by next to nothing, and Bi's in Bi₂Se₃ by over half.", "The gradients are those of the magnetic state, whose order, uneven filling of the orbitals or slight distortion can give a site a gradient or an asymmetry that the structure's symmetry forbids. Where it makes a site's atoms differ, the largest is given. An NQR line leaves out the hyperfine field of that order, which would split it.", "The remaining notes are on the crystal's structure and ground state.", "r²SCAN can give a metal moments that are too large, or that the real one lacks, and can choose the wrong order."], "caution": "Some of these results are doubtful; see the notes after them.", "structure": {"cell": {"a": 9.578, "c": 7.263}, "sites": [["Ca", "4d", "1/3", "2/3", 0], ["Ca", "6g", 0.3418, 0, 0.25], ["La", "2b", 0, 0, 0], ["In", "6g", 0.6746, 0, 0.25]], "relaxed_in": "r²SCAN", "starting_structure": "a calculated one from the Alexandria database"}, "values": {"sites": {"Ca1": {"Vzz_1e21_V_per_m2": -1.04, "asymmetry": 0.0, "isotope": "43Ca", "quadrupole_coupling_size_MHz": 1.03, "highest_NQR_line_MHz": 0.22}, "Ca2": {"Vzz_1e21_V_per_m2": -1.08, "asymmetry": 0.79, "isotope": "43Ca", "quadrupole_coupling_size_MHz": 1.07, "highest_NQR_line_MHz": 0.213}, "La": {"Vzz_1e21_V_per_m2": 3.29, "asymmetry": 0.0, "isotope": "139La", "quadrupole_coupling_size_MHz": 16.4, "highest_NQR_line_MHz": 3.52}, "In": {"Vzz_1e21_V_per_m2": 5.57, "asymmetry": 0.88, "Vzz_axis": "along c", "isotope": "115In", "quadrupole_coupling_size_MHz": 104, "highest_NQR_line_MHz": 16.2}}}, "ground_state": {"method": "r²SCAN", "program": "dft", "energy_above_hull_meV_per_atom": 60, "magnetic_order": "ferromagnetic"}, "notes_on_the_results": {"notes": ["By Löwdin's projections, In's p orbital along the axis of Vzz holds 0.90 electrons, and the two across it 0.97 each on average. These counts move charge from anions to cations, so they compare only between sites with like neighbours, and to about 0.03 electron. In our tests an imbalance of under 0.2 electron followed the gradient poorly.", "At Ca1, Ca2 and La, a coarser mesh of k-points may change the gradient by up to a quarter, or by 0.04 × 10²¹ V/m² where it is small.", "Where the asymmetry is near 1, Vzz's sign and axis say little."]}, "run_times": {"this_property": ["r²SCAN single point with electric field gradients, 2 runs (18 atoms, spin-polarised): 66 s (189 k-points) and 2.0 min (441 k-points) on 16 vCPUs (Intel Xeon).", "r²SCAN single point (18 atoms, 189 k-points, spin-polarised): 1.7 min on 16 vCPUs (Intel Xeon).", "Together these used 77 vCPU-minutes."]}}